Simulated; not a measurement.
{"formula": "C4H6CdO6", "space_group": "P-1", "property": "electric field gradients and quadrupole couplings", "method": {"name": "r²SCAN+rVV10", "program": "dft", "known_error": "In our tests on 74 crystals, 83 quadrupole couplings of various elements lay typically 10% from the measured ones, and within 25% four times in five, though small ones can be far off."}, "notes": ["The gradients are for atoms at rest. Vzz is the tensor's principal value of largest size. A coupling is the size of eQVzz/h, for the isotope's tabulated quadrupole moment Q (Stone, IAEA, INDC(NDS)-0833, 2021). A site's number counts its element's sites in the structure's order.", "Our tests had no ²H. Where water or a CH₃, NH₃ or NH₄ group turns, a measured coupling is an average, and can be far smaller.", "The remaining notes are on the crystal's structure and ground state.", "The gap in r²SCAN+rVV10 is typically 20 to 30% too narrow, by our tests."], "caution": "Some of these results are doubtful; see the notes after them.", "structure": {"cell": {"a": 6.531, "b": 7.634, "c": 7.623, "alpha": 69.29, "beta": 90.03, "gamma": 68.73}, "sites": [["Cd", "2i", 0.1564, 0.3216, 0.3915], ["H", "2i", 0.146, 0.7795, 0.028], ["H", "2i", 0.167, 0.7858, 0.7227], ["H", "2i", 0.2385, 0.5496, 0.8503], ["H", "2i", 0.4342, 0.832, 0.4088], ["H", "2i", 0.4224, 0.6433, 0.5741], ["H", "2i", 0.4869, 0.2046, 0.8526], ["C", "2i", 0.0344, 0.9044, 0.0619], ["C", "2i", 0.0438, 0.1528, 0.7521], ["C", "2i", 0.3551, 0.1883, 0.1188], ["C", "2i", 0.4658, 0.0989, 0.9834], ["O", "2i", -0.0176, 0.6616, 0.3302], ["O", "2i", 0.1376, 0.0263, 0.6789], ["O", "2i", 0.1884, 0.652, 0.7189], ["O", "2i", 0.2906, 0.3777, 0.0749], ["O", "2i", 0.324, 0.0755, 0.2756], ["O", "2i", 0.48, 0.3128, 0.5129]], "relaxed_in": "r²SCAN+rVV10", "starting_structure": "a measured one from the Crystallography Open Database"}, "values": {"sites": {"Cd": {"Vzz_1e21_V_per_m2": 7.94, "asymmetry": 0.23}, "H1": {"Vzz_1e21_V_per_m2": 2.82, "asymmetry": 0.04, "isotope": "2H", "quadrupole_coupling_size_MHz": 0.195, "highest_NQR_line_MHz": 0.148}, "H2": {"Vzz_1e21_V_per_m2": 3.03, "asymmetry": 0.1, "isotope": "2H", "quadrupole_coupling_size_MHz": 0.209, "highest_NQR_line_MHz": 0.162}, "H3": {"Vzz_1e21_V_per_m2": 3.01, "asymmetry": 0.12, "isotope": "2H", "quadrupole_coupling_size_MHz": 0.208, "highest_NQR_line_MHz": 0.162}, "H4": {"Vzz_1e21_V_per_m2": 3.09, "asymmetry": 0.13, "isotope": "2H", "quadrupole_coupling_size_MHz": 0.213, "highest_NQR_line_MHz": 0.167}, "H5": {"Vzz_1e21_V_per_m2": 3.56, "asymmetry": 0.11, "isotope": "2H", "quadrupole_coupling_size_MHz": 0.246, "highest_NQR_line_MHz": 0.191}, "H6": {"Vzz_1e21_V_per_m2": 2.77, "asymmetry": 0.05, "isotope": "2H", "quadrupole_coupling_size_MHz": 0.191, "highest_NQR_line_MHz": 0.146}, "C1": {"Vzz_1e21_V_per_m2": 3.13, "asymmetry": 0.53}, "C2": {"Vzz_1e21_V_per_m2": 3.67, "asymmetry": 0.41}, "C3": {"Vzz_1e21_V_per_m2": 3.7, "asymmetry": 0.36}, "C4": {"Vzz_1e21_V_per_m2": 3.24, "asymmetry": 0.52}, "O1": {"Vzz_1e21_V_per_m2": -10.6, "asymmetry": 0.98, "isotope": "17O", "quadrupole_coupling_size_MHz": 6.54, "highest_NQR_line_MHz": 1.74}, "O2": {"Vzz_1e21_V_per_m2": -11.1, "asymmetry": 0.69, "Vzz_axis": "at 88° to its shortest bond (to C)", "isotope": "17O", "quadrupole_coupling_size_MHz": 6.87, "highest_NQR_line_MHz": 1.92}, "O3": {"Vzz_1e21_V_per_m2": -10.3, "asymmetry": 0.99, "isotope": "17O", "quadrupole_coupling_size_MHz": 6.37, "highest_NQR_line_MHz": 1.69}, "O4": {"Vzz_1e21_V_per_m2": -11.5, "asymmetry": 0.63, "Vzz_axis": "at 88° to its shortest bond (to C)", "isotope": "17O", "quadrupole_coupling_size_MHz": 7.09, "highest_NQR_line_MHz": 2.0}, "O5": {"Vzz_1e21_V_per_m2": 9.99, "asymmetry": 0.92, "Vzz_axis": "towards a neighbouring C", "isotope": "17O", "quadrupole_coupling_size_MHz": 6.19, "highest_NQR_line_MHz": 1.66}, "O6": {"Vzz_1e21_V_per_m2": -12.1, "asymmetry": 0.81, "Vzz_axis": "at 83° to the line to its nearest atom, an H", "isotope": "17O", "quadrupole_coupling_size_MHz": 7.49, "highest_NQR_line_MHz": 2.04}}}, "ground_state": {"method": "r²SCAN+rVV10", "program": "dft", "energy_above_hull_meV_per_atom": 127, "magnetic_order": "none"}, "notes_on_the_results": {"notes": ["By Löwdin's projections, O2's p orbital along the axis of Vzz holds 1.81 electrons, and the two across it 1.52 each on average; O4's p orbital along the axis of Vzz holds 1.81 electrons, and the two across it 1.52 each on average; O6's p orbital along the axis of Vzz holds 1.93 electrons, and the two across it 1.60 each on average. These counts move charge from anions to cations, so they compare only between sites with like neighbours, and to about 0.03 electron. In our tests such counts followed large changes of a gradient, but not always those of about 10%.", "Where the asymmetry is near 1, Vzz's sign and axis say little.", "The remaining notes are on the crystal's structure and ground state.", "Its volume ends 6% smaller than in the measured structure from which it began. The calculation leaves out thermal and zero-point expansion."]}, "run_times": {"this_property": ["r²SCAN+rVV10 single point with electric field gradients (34 atoms, 120 k-points): 16 s on 16 vCPUs (AMD EPYC).", "r²SCAN+rVV10 single point (34 atoms, 120 k-points): 24 s on 16 vCPUs (AMD EPYC).", "Together these used 11 vCPU-minutes."]}}